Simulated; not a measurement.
{"formula": "SrAu5", "space_group": "R32", "property": "electric field gradients and quadrupole couplings", "method": {"name": "r²SCAN", "program": "dft", "known_error": "These runs use's own PAW data, which differ from the ground state's."}, "notes": ["The gradients are for atoms at rest. Vzz is the tensor's principal value of largest size. A coupling is the size of eQVzz/h, for the isotope's tabulated quadrupole moment Q (Stone, IAEA, INDC(NDS)-0833, 2021). A site's number counts its element's sites in the structure's order.", "Spin–orbit coupling is left out, which can move the gradients at and beside Au. In our tests it moved some heavy elements' by next to nothing, and Bi's in Bi₂Se₃ by over half."], "caution": "Some of these results are doubtful; see the notes after them.", "values": {"sites": {"Sr": {"Vzz_1e21_V_per_m2": -3.48, "asymmetry": 0.0, "isotope": "87Sr", "quadrupole_coupling_size_MHz": 25.7, "highest_NQR_line_MHz": 4.28}, "Au1": {"Vzz_1e21_V_per_m2": -5.44, "asymmetry": 0.0, "Vzz_axis": "along c", "isotope": "197Au", "quadrupole_coupling_size_MHz": 71.9, "highest_NQR_line_MHz": 36.0}, "Au2": {"Vzz_1e21_V_per_m2": 21.4, "asymmetry": 0.03, "Vzz_axis": "at 69° to its shortest bond (to Au)", "isotope": "197Au", "quadrupole_coupling_size_MHz": 282, "highest_NQR_line_MHz": 141}}}, "structure": {"cell": {"a": 6.278, "c": 11.672}, "sites": [["Sr", "3a", 0, 0, 0], ["Au", "6c", 0, 0, 0.2936], ["Au", "9e", 0.7434, 0, 0.5]], "relaxed_in": "r²SCAN", "starting_structure": "a guess, made by putting other elements into another crystal's structure, and relaxing or resizing it with learned potentials"}, "ground_state": {"method": "r²SCAN", "program": "dft", "energy_above_hull_meV_per_atom": 175, "magnetic_order": "none"}, "notes_on_the_results": {"notes": ["By Löwdin's projections in the DFT code, Au1's d orbitals hold 9.76 electrons, and dxy + dx²−y² − (dxz + dyz)/2 − dz² is +0.02, with z along the axis of Vzz; Au2's d orbitals hold 9.75 electrons, and dxy + dx²−y² − (dxz + dyz)/2 − dz² is 0.00, with z along the axis of Vzz. These counts move charge from anions to cations, so they compare only between sites with like neighbours, and to about 0.03 electron. A positive imbalance makes Vzz more positive, but uneven p orbitals, which aren't counted, often outweigh it.", "The gradient at Au1 and Au2 is less sure than the known error says. Those of linear gold(I) were 11 to 38% too small, and those of square-planar gold(III) up to 1.9 mm/s off, most of all where the measured one is near zero.", "At Sr, a coarser mesh of k-points may change the gradient by up to a quarter, or by 0.04 × 10²¹ V/m² where it is small.", "The remaining notes are on the crystal's structure and ground state.", "The crystal's relaxation moved far from the starting structure.", "The crystal lies 175 meV per atom above another structure of this formula, a measured one (COD 1510572) in space group P6/mmm."]}, "run_times": {"this_property": ["r²SCAN single point with electric field gradients (6 atoms, 4,000 k-points): 2.5 min on 4 vCPUs (Intel Xeon).", "r²SCAN single point with electric field gradients on a coarser k-mesh as a check (6 atoms, 1,400 k-points): 56 s on 4 vCPUs (Intel Xeon).", "r²SCAN single point (6 atoms, 9×9×9 k-mesh): 30 s on 4 vCPUs (Intel Xeon).", "Together these used 16 vCPU-minutes."]}}